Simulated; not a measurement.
{"formula": "HfTe3", "space_group": "Cmcm", "property": "orbital make-up of the electronic states", "method": {"name": "r²SCAN+rVV10, with Löwdin's projections of the states", "program": "our DFT code", "known_error": "In our tests on 61 crystals, our DFT code and VASP agreed within 0.05 eV on a centre and 1 point on a share nine times in ten, but another choice of orbitals often changes a share by 10 to 60% of itself, and typically moves a centre by 0.1 eV, or by 0.3 for an early metal's d and 0.7 for a metal's p."}, "notes": ["Our DFT code projects the states on free atoms' orbitals, made orthogonal by Löwdin's method, and our own script averages over energy, so counts and shares are approximate.", "A shell's centre is the mean energy of the middle 80% of its filled states, over all its element's atoms, and its marks are the means around their 10% and 90% points. Its count includes its share of the bonds, so a formally empty shell has one too.", "Energies are from the Fermi level, and states are counted down to −17 eV. A shell may have gaps between its marks, so its centre is a mean and needn't be a level. Weight in a distant band can pull a mark far out, and the centre too.", "Densities of states are of both spins, and are converged to about 5%, except beside narrow peaks and in dips. Those at the Fermi level are averaged over about 0.1 eV, so beside a steep edge they take in its tail.", "The rest of the states lies in shells that aren't named, such as most elements' outer s, or in no orbital, as between the atoms. Most metals' empty p shells aren't projected on, so their neighbours' counts and shares take in part of that weight.", "These states are calculated without spin–orbit coupling, which would split Hf 5d and Te 5p."], "caution": "The crystal's structure or ground state is in some doubt; see the notes after the results.", "structure": {"cell": {"a": 5.892, "b": 20.447, "c": 3.927}, "sites": [["Hf", "4c", 0, 0.1681, 0.25], ["Te", "4c", 0, 0.7247, 0.25], ["Te", "8g", 0.24, 0.9136, 0.25]], "relaxed_in": "r²SCAN+rVV10", "starting_structure": "a calculated one from the Alexandria database"}, "values": {"filled_shells": {"Hf 5d": {"electrons_per_atom": 3.0, "centre_eV": null, "lower_mark_eV": null, "upper_mark_eV": -0.8}, "Te 5s": {"electrons_per_atom": 1.8, "centre_eV": -11.18, "lower_mark_eV": -12.8, "upper_mark_eV": -7.1}, "Te 5p": {"electrons_per_atom": 4.2, "centre_eV": -2.81, "lower_mark_eV": -5.5, "upper_mark_eV": -0.9}}, "states_at_the_fermi_level_per_eV_per_atom": 0.26, "mean_states_per_eV_per_atom_in_ranges_from_the_fermi_level": {"−1.5 to 0 eV": 0.66, "−0.3 to 0 eV": 0.32, "0 to 0.3 eV": 0.23, "0 to 1.5 eV": 0.21}, "shares_at_the_fermi_level_percent": {"Te 5p": 78, "Hf 5d": 16, "Te 5s": 4, "the rest": 3}, "states_at_the_fermi_level_per_eV_per_atom_of_its_element": {"Hf 5d": 0.17, "Te 5s": 0.014, "Te 5p": 0.27}}, "ground_state": {"method": "r²SCAN+rVV10", "program": "our DFT code", "energy_above_hull_meV_per_atom": 19, "magnetic_order": "none"}, "notes_on_the_results": {"notes": ["Part of Hf 5d lies far down, among the s bands, which pull its lower mark down to −8.8 eV, and can pull its centre too, which comes out at −2.72 eV, so neither is given as a value.", "Within 1.5 eV of the Fermi level the density of states, per eV and atom and averaged over about 0.1 eV, is highest (1.11) at −1.25 eV. Within 1.5 eV of the Fermi level it is lowest (0.16) at +0.55 eV.", "The remaining notes are on the crystal's structure and ground state.", "Another structure of this formula, one from the Materials Project in space group P2_1/m, lies 6 meV per atom below the crystal."]}, "run_times": {"this_property": ["Our DFT code, r²SCAN+rVV10 single point with density of states (8 atoms, 441 k-points, 2,448-point k-mesh for the density of states): 42 s on 16 vCPUs (AMD EPYC)."]}}